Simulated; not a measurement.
{"formula": "WMoTeSe3", "space_group": "P3m1", "property": "spin–orbit splittings at the band edges", "method": {"name": "r²SCAN with spin–orbit coupling", "program": "dft", "known_error": "In our tests on 11 semiconductors with no atom heavier than tellurium, r²SCAN's split-off energies were typically 5% under the measured ones (in Carrier and Wei, arXiv:cond-mat/0403409), while its gaps are usually too narrow, and its spin splittings have had only one test against measurement (Sakano et al., arXiv:1205.3005)."}, "notes": ["The bands, and so the gap, were made self-consistent with spin–orbit coupling, with no atom moved.", "The remaining notes are on the crystal's structure and ground state.", "Without spin–orbit coupling, a narrow gap in r²SCAN+rVV10 of a compound of Sb, Te, Hg or Tl can be too wide as well as too narrow.", "With spin–orbit coupling a gap in r²SCAN+rVV10 is usually too narrow, so it needn't be nearer the real one than the gap without."], "caution": "Some of these results are doubtful; see the notes after them.", "values": {"r²SCAN_gap_without_the_coupling_eV": 0.6, "r²SCAN_gap_with_the_coupling_eV": 0.38, "valence_top_at": "K", "conduction_bottom_at": "K", "valence_spin_splitting_meV": 400, "conduction_spin_splitting_meV": 6}, "structure": {"cell": {"a": 3.359, "c": 26.793}, "sites": [["W", "1a", 0, 0, 0], ["W", "1b", "1/3", "2/3", 0.2577], ["Mo", "1a", 0, 0, 0.5145], ["Mo", "1b", "1/3", "2/3", 0.757], ["Te", "1a", 0, 0, 0.1878], ["Te", "1a", 0, 0, 0.3276], ["Se", "1a", 0, 0, 0.6958], ["Se", "1a", 0, 0, 0.8182], ["Se", "1b", "1/3", "2/3", 0.0614], ["Se", "1b", "1/3", "2/3", 0.4533], ["Se", "1b", "1/3", "2/3", 0.5757], ["Se", "1b", "1/3", "2/3", 0.9386]], "relaxed_in": "r²SCAN+rVV10", "starting_structure": "a calculated one from the Alexandria database"}, "ground_state": {"method": "r²SCAN+rVV10", "program": "dft", "energy_above_hull_meV_per_atom": 46, "magnetic_order": "none"}, "notes_on_the_results": {"notes": ["In so narrow a gap the coupling may have inverted the bands, which this calculation doesn't check.", "Without the coupling, the conduction edge at K has three levels within 262 meV. With it, the second pair of levels there lies 20 meV higher than the first, and the third 240 meV higher. The closest fit to one threefold level has a split-off energy of 24 meV. That doesn't count as a value, since the fit misses one of the levels by 13 meV.", "Without the coupling, the valence edge isn't a threefold level that lies clear of the other bands, so it gets no split-off energy.", "Spins at the valence edge: the band's two branches lie 400 meV apart, with their spins along [0 0 1]. The edge is a valley away from the k-points at which time reversal makes them meet, so it has no linear coefficient. Of such points the band comes nearest to the edge at M, 263 meV lower, near which its branches part by 2αk, with α of 1.60 eV Å along [0 1 0] and next to nothing across it.", "Spins at the conduction edge: the band's two branches lie 6.2 meV apart. The edge is a valley away from the k-points at which time reversal makes them meet, so it has no linear coefficient.", "The remaining notes are on the crystal's structure and ground state.", "Another structure of this formula, one from the Materials Project in space group P3m1 too but with its atoms arranged differently, lies 20 meV per atom below the crystal."]}, "run_times": {"this_property": ["r²SCAN single point, 2 runs (12 atoms): 14 s (49 k-points) and 38 s (225 k-points) on 4 vCPUs (Intel Xeon).", "r²SCAN single point with band energies (12 atoms, 144 k-points, bands at 65 k-points): 18 s on 16 vCPUs (Intel Xeon).", "r²SCAN single point with band energies (12 atoms, 144 k-points, bands at 12 k-points): 24 s on 4 vCPUs (Intel Xeon).", "r²SCAN+SOC single point with band energies (12 atoms, 64 k-points, with a search for the band edges over many further k-points): 70 s on 16 vCPUs (Intel Xeon).", "Together these used 29 vCPU-minutes."]}}